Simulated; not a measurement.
{"formula": "K3OI", "space_group": "Pm-3m", "property": "point defect", "of": {"defect": "K vacancy"}, "method": {"name": "r²SCAN+rVV10 supercell at one k-point, searched from several starting structures in PBEsol, corrected for its size, and set against HSE06's band edges", "program": "VASP 6.6.1, with our DFT code for the band edges and the permittivity, and pydefect 0.10.1 for the correction", "known_error": "This sort of defect wasn't checked systematically, but donors' levels deeper than 0.1 eV were 0.4 eV from measured ones on average, and anion vacancies' 0.6 eV, and localised holes were up to 0.8 eV too deep; formation energies were 0.5 eV off for Schottky and Frenkel pairs, nearly all in halides, and a like calculation of neutral oxygen vacancies was 0.8 eV off."}, "notes": ["Charges from +1 to −1 were calculated, in a supercell of 50 atoms whose images lie 11.7 Å apart. There, at one mean-value k-point, away from Γ, VASP relaxed seven defect structures with PBEsol, and then, with r²SCAN+rVV10, the best at each charge that the defect held. A relaxation stops, often at its first step in the second functional, once it is predicted to gain under 4 meV more in the first or 8 meV in the second, and that gain is counted. One that runs out of steps may have up to 50 meV left. The size correction (after Kumagai and Oba) uses a static permittivity of 7.8.", "The remaining notes are on the crystal's structure and ground state.", "The gap in r²SCAN+rVV10 is typically 20 to 30% too narrow, by our tests."], "caution": "Some of these results are doubtful; see the notes after them.", "structure": {"cell": {"a": 5.25}, "sites": [["K", "3c", 0, 0.5, 0.5], ["O", "1b", 0.5, 0.5, 0.5], ["I", "1a", 0, 0, 0]], "relaxed_in": "r²SCAN+rVV10", "starting_structure": "a measured one from the Crystallography Open Database"}, "values": {"host_band_gap_eV": 2.37, "stable_charges": [0, -1], "further_charges_may_be_stable": true, "transition_levels": [{"charges": "0/-1", "above_valence_band_eV": 1.02, "below_conduction_band_eV": 1.35, "kind": "hole localised at the defect"}], "formation_energy_with_fermi_level_at_valence_band_top_eV": {"0": 0.78, "-1": 1.8}, "formation_energy_with_fermi_level_in_mid_gap_eV": 0.61, "growth_for_these_energies": {"favours_the_defect": "most", "chemical_potentials_from_elements_at_0_K_eV": {"K": -1.08}, "in_equilibrium_with": ["solid K₁₀O₃I₄ from Alexandria", "solid K₅IO₆ (structure by analogy)"]}, "opposite_growth": {"chemical_potentials_from_elements_at_0_K_eV": {"K": 0.0}, "in_equilibrium_with": ["elemental K"], "adds_to_formation_energy_eV": 1.08}, "unpaired_electrons": {"0": 1, "-1": 0}, "capture_of_a_carrier": {"charge_before": 0, "captures": "electron", "zero_phonon_line_eV": 1.35, "relaxation_energy_eV": 0.56, "mean_phonon_energy_meV": 29, "huang_rhys_factor": 19.5, "classical_barrier_to_nonradiative_capture_eV": 0.28, "emission_peak_if_radiative_eV": 0.79, "emission_width_at_300_K_eV": 0.42}}, "ground_state": {"method": "r²SCAN+rVV10", "program": "our DFT code", "energy_above_hull_meV_per_atom": 0, "magnetic_order": "none"}, "notes_on_the_results": {"notes": ["Aligned by the mean electrostatic potential, HSE06's valence-band top lies 0.67 eV below r²SCAN+rVV10's, and its conduction-band bottom 0.18 eV above r²SCAN+rVV10's, whose gap is 1.51 eV with the supercell's settings. These values leave out spin–orbit coupling, which hardly changes the ground state's gap. Unless it is said below, a deep level stays put while those edges move, so its depth changes by that edge's shift.", "At the level (0/−1) the hole is localised on a single O (one with 5 K neighbours). Its energy is taken from the orbital that it empties, in the distorted cell with that orbital filled, since r²SCAN would spread it out, and moves with the valence-band top from r²SCAN to HSE06. It isn't known whether the defect can turn positive, since no starting structure put a second hole into the first one's distortion.", "At a charge of −1, its 2 nearest O (at first 2.62 Å away) move about 0.2 Å outwards. At a charge of 0 the defect has the localised hole. 71% of its orbital is on one O, with 13% on one K and 7% on another O, up to 5.0 Å away. The first O's 5 bonds to K, of 2.50 to 2.57 Å, change by between −0.04 and +0.13 Å.", "At a charge of 0 the defect can capture an electron from the conduction-band bottom, which frees 1.35 eV. The atoms then move, by 2.9 amu^½ Å in mass-weighted distance, and give 0.56 eV to phonons, so the emission peaks at 0.79 eV. Of that relaxation, 0.31 eV is the correction for the cell's size, mostly for the ions' polarisation beyond it. The motion and its forces are only those within the cell. By the forces that set off that motion, the phonons' mean energy is 29 meV, and so the Huang–Rhys factor is 20. That makes the band 0.30 eV wide at half its height in the cold, and 0.42 eV at 300 K. The two states' parabolas cross 0.28 eV up, which is the classical barrier to capture without light. Any error in HSE06's gap passes into these energies. Stiff modes rule the phonons' mean energy, so the Huang–Rhys factor is a lower bound. In our tests in GaN, this method's emission peaks were 0.15 to 0.9 eV too low.", "By this method a hole also traps itself in the perfect crystal, by 0.29 eV, so no more than the rest of its depth binds it to the defect.", "I₂ and O₂ are taken as no richer than at 1000 K and 1 bar, and all else is at 0 K. With the Fermi level less than 0.57 eV below the conduction-band bottom its energy is below zero, so it would form until it had pushed the Fermi level back.", "The remaining notes are on the crystal's structure and ground state.", "Learned potentials relaxed some other structures of this formula and put them higher, and DFT didn't calculate them, so one may still be lower."]}, "run_times": {"this_property": ["Our DFT code, r²SCAN single point, 2 runs (5 atoms): 5 s (54 k-points) and 5 s (256 k-points) on 4 vCPUs (AMD EPYC).", "Our DFT code, r²SCAN single point with band energies, 2 runs (5 atoms, 54 k-points): 5 s (bands at 2 k-points) and 7 s (bands at 36 k-points) on 4 vCPUs (AMD EPYC).", "Our DFT code, HSE06 single point (5 atoms, 54 k-points): 9 s on 16 vCPUs (AMD EPYC).", "Our DFT code, r²SCAN single point with band energies (5 atoms, 128 k-points, bands at 4 k-points): 6 s on 4 vCPUs (AMD EPYC).", "Our DFT code, r²SCAN DFPT Γ-point phonons, permittivity and Born charges with their ground state (5 atoms, 5×5×5 k-mesh, further k-points of its own for the field's response): 32 s on 4 vCPUs (AMD EPYC).", "pydefect, finite-size charge corrections, 12 runs: 2 to 3 s each on 4 vCPUs (AMD EPYC), summing to 26 s.", "Its runs, timed or not, include those on the perfect crystal, and any on an element, but not those behind its hull of competing phases."]}}